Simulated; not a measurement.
{"title": "Na dissolved in NbAl₃", "series": ["Guests in NbAl₃, on the Al site", "Guests in NbAl₃, on the Nb site", "Na in intermetallic compounds, on a host atom's site"], "method": "Plane-wave PAW DFT in our DFT code, in a neutral periodic cell of the ideal crystal, of fixed size, at 0 K, with no zero-point energy or spin–orbit coupling. The learned potential PET-OMat-S 1.0 proposed starting structures, and gives none of the values. r²SCAN relaxed them with quicker settings: a 2×2×2 k-mesh, a smearing of 0.2 eV, coarser grids, larger cores for a host's late metals, and plane waves that fade out around 390 eV. r²SCAN's energies are single points at those structures, on a 6×6×5 mesh (interpolated from a coarser one) with that cutoff at 390 eV and a search for lower electronic and magnetic states, and are extrapolated from a smearing of 0.1 eV to none. PBEsol, RPBE and optB86b-vdW gave single points on the coarse mesh, with spin only where r²SCAN has moments and with those structures stretched to each one's own lattice, and take r²SCAN's correction for the mesh.", "definitions": "A solution energy is that of putting one guest atom in the crystal, and is positive where that costs energy. The guest comes from body-centred cubic Na. A removed host atom goes to a reservoir at either of two limits. Each is where the host meets that pure element (body-centred cubic Nb; face-centred cubic Al) or, if that comes first, where the other element's vacancies cost nothing. Each method has its own limits, which are named as in r²SCAN. These are outer bounds, which ignore antisites, the host's other compounds and any that the guest would form. A relaxation volume is by how much the defect would swell the crystal at a fixed shape (which the bulk modulus also assumes), from the cell's pressure. The strain energy is roughly what that swelling would take off the solution energy, and hasn't been taken off. A route's highest saddle includes the making of any vacancy, and so is its activation energy in equilibrium, along its easiest direction. Routes and sites that aren't listed aren't compared, and may be lower.", "known_errors": "These solution energies haven't been checked against measurements. In compounds, activation energies were on average 51% off the measured ones, and 9 of 10 were too high. That misses our mark for the values. In tests, a final mesh 1.6 times as dense moved 9 solution energies by 0.03 eV on average (0.9% of their size, and 0.06 eV at most). Cells of twice the size moved 15 solution energies by 0.05 eV on average (1.4% of their size, and 0.19 eV at most). VASP in our DFT code's place moved 9 solution energies by 0.01 eV on average (0.3% of their size, and 0.03 eV at most).", "doubts": ["Some of these results are doubtful; see the notes after them."], "host": {"name": "NbAl₃", "structure": "TiAl₃ type", "space_group": "I4/mmm (139)", "r²SCAN lattice constants, Å": [3.835, 3.835, 8.579], "r²SCAN bulk modulus, GPa": 136, "supercell": "108 sites, at least 11.5 Å from their images", "formation energy, eV per atom": {"r²SCAN": -0.48, "PBEsol": -0.42, "RPBE": -0.42, "optB86b-vdW": -0.42}, "r²SCAN mean Bader charges, e": {"Nb": -0.58, "Al": 0.19}, "r²SCAN chemical potentials, in eV from the pure elements'": {"Nb-rich": {"Nb": 0.0, "Al": -0.64}, "Al-rich": {"Nb": -1.93, "Al": 0.0}}}, "sites": {"on the Nb site": {"solution energy, eV": {"against pure Nb": {"r²SCAN": 3.38, "PBEsol": 3.1, "RPBE": 3.13, "optB86b-vdW": 2.99}, "Nb-rich": {"r²SCAN": 3.38, "PBEsol": 3.1, "RPBE": 3.13, "optB86b-vdW": 2.99}, "Al-rich": {"r²SCAN": 1.45, "PBEsol": 1.41, "RPBE": 1.46, "optB86b-vdW": 1.31}}, "agreement": "r²SCAN, PBEsol, RPBE and optB86b-vdW put its value against pure Nb from 2.99 to 3.38 eV, a spread of 12% of r²SCAN's value.", "in r²SCAN": {"guest's nearest atoms' distances, Å": {"Al": [2.75, 2.75, 2.75, 2.76, 2.93, 2.93, 2.94, 2.94, 2.94, 2.94, 2.94, 2.94]}, "guest's Bader charge, e": 0.74, "guest's Bader volume, Å³": 7.1, "guest's moment, μB": 0.0, "relaxation volume, Å³": 7.7, "those distances in the perfect crystal, Å": {"Al": [2.71, 2.71, 2.71, 2.71, 2.88, 2.88, 2.88, 2.88, 2.88, 2.88, 2.88, 2.88]}, "guest's distance from the site, Å": 0.0, "largest move of a host atom, Å": 0.07, "strain energy of the fixed cell, eV": 0.01, "atoms around the guest (x y z from it, Å)": "Al -1.95 -1.95 0.00; Al 1.95 -1.95 0.00; Al 1.95 1.95 0.00; Al -1.95 1.95 0.00; Al 0.00 -1.96 2.18; Al 0.00 -1.96 -2.18; Al 1.96 0.00 2.18; Al -1.96 0.00 2.18; Al -1.96 0.00 -2.18; Al 1.96 0.00 -2.18; Al 0.00 1.97 2.18; Al 0.00 1.97 -2.18"}}, "on the Al site": {"solution energy, eV": {"against pure Al": {"r²SCAN": 2.67, "PBEsol": 2.57, "RPBE": 2.55, "optB86b-vdW": 2.44}, "Nb-rich": {"r²SCAN": 2.03, "PBEsol": 2.01, "RPBE": 1.99, "optB86b-vdW": 1.88}, "Al-rich": {"r²SCAN": 2.67, "PBEsol": 2.57, "RPBE": 2.55, "optB86b-vdW": 2.44}}, "agreement": "r²SCAN, PBEsol, RPBE and optB86b-vdW put its value against pure Al from 2.44 to 2.67 eV, a spread of 9% of r²SCAN's value.", "in r²SCAN": {"guest's nearest atoms' distances, Å": {"Nb": [2.81, 2.81, 2.81, 2.81], "Al": [2.88, 2.88, 2.88, 2.88, 2.88, 2.88, 2.88, 2.88]}, "guest's Bader charge, e": 0.7, "guest's Bader volume, Å³": 6.9, "guest's moment, μB": 0.0, "relaxation volume, Å³": 7.1, "those distances in the perfect crystal, Å": {"Nb": [2.71, 2.71, 2.71, 2.71], "Al": [2.88, 2.88, 2.88, 2.88, 2.88, 2.88, 2.88, 2.88]}, "guest's distance from the site, Å": 0.0, "largest move of a host atom, Å": 0.1, "strain energy of the fixed cell, eV": 0.01, "atoms around the guest (x y z from it, Å)": "Nb 1.99 -1.99 0.00; Nb -1.99 -1.99 0.00; Nb 1.99 1.99 0.00; Nb -1.99 1.99 0.00; Al 1.94 0.00 2.13; Al -1.94 0.00 -2.13; Al 0.00 1.94 2.13; Al 0.00 1.94 -2.14; Al -1.94 0.00 2.13; Al 1.94 0.00 -2.13; Al 0.00 -1.94 -2.13; Al 0.00 -1.94 2.14", "each Wyckoff site's energy over the lowest, with the quicker settings, eV": [["2b", 0.0], ["4d", 0.48]]}}}, "compared": {"Nb-rich": {"lowest of these sites": {"r²SCAN": "Al site", "PBEsol": "Al site", "RPBE": "Al site", "optB86b-vdW": "Al site"}, "each route's highest saddle over the guest on its lowest site, eV": {"by Al vacancies": {"r²SCAN": 3.3, "PBEsol": 3.03, "RPBE": 2.8, "optB86b-vdW": 2.88}}}, "Al-rich": {"lowest of these sites": {"r²SCAN": "Nb site", "PBEsol": "Nb site", "RPBE": "Nb site", "optB86b-vdW": "Nb site"}, "each route's highest saddle over the guest on its lowest site, eV": {"by Al vacancies": {"r²SCAN": 5.16, "PBEsol": 4.76, "RPBE": 4.45, "optB86b-vdW": 4.57}}}}, "notes_on_the_results": {"doubts": ["The route by Al vacancies has doubts, which its own record lists."]}, "run_times": ["r²SCAN relaxation of the perfect supercell, in our DFT code (108 atoms): 38 s on 16 vCPUs (AMD EPYC).", "r²SCAN single points at the full cutoff, on the fine mesh with a search for lower electronic states, and on the coarse mesh, in our DFT code, 3 runs (108 atoms): 22 to 28 s each on one H100.", "single points in PBEsol, RPBE, optB86b-vdW, in our DFT code, 3 runs (108 atoms): 10 to 16 s each on one H100.", "relaxations of a reference crystal or molecule in each functional, in our DFT code, 8 runs (1 to 4 atoms): 5 to 50 s each on 8 vCPUs (AMD EPYC, Intel Xeon).", "a search for single sites' forms with the learned potential PET-OMat-S 1.0, which only proposes structures, 2 runs (108 atoms): 33 to 54 s each on 4 vCPUs (Intel Xeon).", "r²SCAN relaxations of one site, in our DFT code, 2 runs (108 atoms): 33 to 86 s each on 8 vCPUs (AMD EPYC 9755)."]}